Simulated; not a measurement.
{"formula": "La3AlN", "space_group": "Pm-3m", "property": "vacancy", "of": {"defect": "Al vacancy", "charge": 0}, "method": {"name": "r²SCAN+rVV10 supercell, relaxed in a fixed cell", "program": "dft", "known_error": "In 25 pure metals the vacancy's energy was 0.3 eV from the measured one on average and up to 1.1 eV off; no alloy or metallic compound was checked, and of magnetic compounds only two oxides, whose O vacancies were 0.3 and 0.9 eV too high."}, "notes": ["It is in a supercell of 50 atoms that repeats every 11.4 Å.", "Its cell was run without spin, so no moment was looked for.", "In the compound the chemical potential of Al is at most its element's, and wherever it is lower, the vacancy costs less by as much."], "values": {"formation_energy_with_its_atom_put_in_its_element_eV": 2.98, "the_same_with_no_atom_moved_eV": 3.11, "element_as": "fcc Al (space group Fm-3m)", "change_of_net_moment_muB": null}, "structure": {"cell": {"a": 5.082}, "sites": [["La", "3c", 0, 0.5, 0.5], ["Al", "1a", 0, 0, 0], ["N", "1b", 0.5, 0.5, 0.5]], "relaxed_in": "r²SCAN+rVV10", "starting_structure": "a calculated one from the Materials Project"}, "ground_state": {"method": "r²SCAN+rVV10", "program": "dft", "energy_above_hull_meV_per_atom": 0, "magnetic_order": "none"}, "notes_on_the_results": {"notes": ["Relaxing moves the nearest atoms: 12 La by 0.07 Å outwards on average.", "A learned potential (PET-OMat) gave DFT its first guess, and found no other low minimum by pushing the atoms around this vacancy."]}, "run_times": {"this_property": ["The learned potential PET-OMat, relaxations of a supercell with a vacancy (49 atoms, 1 defect position): 33 s on 16 vCPUs (AMD EPYC).", "r²SCAN+rVV10 relaxation in a fixed cell, 2 runs (18 k-points, 4 steps): 45 s (50 atoms) and 59 s (49 atoms) on 16 vCPUs (Intel Xeon).", "r²SCAN+rVV10 single point, 3 runs: from 38 s (5 atoms, 1,200 k-points) to 3.5 min (49 atoms, 120 k-points) on 16 vCPUs, summing to 5.0 min.", "r²SCAN+rVV10 single point (5 atoms, 180 k-points): 7 s on 4 vCPUs (AMD EPYC).", "Together these used 1.9 vCPU-hours.", "Its runs, timed or not, include those on the perfect crystal, but not any shared ones behind its element's energy."]}}